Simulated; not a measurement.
{"formula": "AgSbSeS", "space_group": "R3m", "property": "effective masses", "method": {"name": "r²SCAN+rVV10 without spin–orbit coupling or phonons, as the bare bands' conductivity masses, averaged over each edge's carriers at 300 K", "program": "The DFT code and BoltzTraP2 26.3.1", "known_error": "In our tests against HSE06 with spin–orbit coupling, r²SCAN's mean masses were 8% off for the electrons of 12 semiconductors and 13% off for the holes of nine, which were mostly too light."}, "notes": ["A carrier's mass is the harmonic mean over directions.", "The distance to the next band is the least at one k-point, among the states within 0.1 eV of the edge.", "Spin–orbit coupling on its heavy atoms can change the masses markedly.", "Coordinates of k are in the reciprocal axes of the conventional cell.", "The remaining notes are on the crystal's structure and ground state.", "r²SCAN+rVV10 puts Cu's and Ag's filled d levels too high, so such a compound's gap is typically 0.6 to 1.1 eV too narrow, and can close.", "With spin–orbit coupling a gap in r²SCAN+rVV10 is usually too narrow, so it needn't be nearer the real one than the gap without."], "caution": "The crystal's structure or ground state is in some doubt; see the notes after the results.", "values": {"electron_mass_mₑ": 1.5, "electron_masses_by_direction_mₑ": {"in the ab plane": 1.1, "along c": 3.8}, "electron_density_of_states_mass_mₑ": 9.1, "effective_density_of_conduction_states_at_300_K_per_cm3": 6.9e+20, "conduction_bottom_at": "near k = (0.09, 0.09, 0)", "distance_to_the_next_conduction_band_eV": 0.0, "hole_mass_mₑ": 0.33, "hole_masses_by_direction_mₑ": {"in the ab plane": 0.22, "along c": 8.3}, "hole_density_of_states_mass_mₑ": 2.2, "effective_density_of_valence_states_at_300_K_per_cm3": 8e+19, "valence_top_at": "near k = (0.33, 0.33, 0)", "distance_to_the_next_valence_band_eV": 0.0}, "structure": {"cell": {"a": 4.585, "c": 17.434}, "sites": [["Ag", "3a", 0, 0, 0], ["Sb", "3a", 0, 0, 0.4993], ["Se", "3a", 0, 0, 0.3542], ["S", "3a", 0, 0, 0.8477]], "relaxed_in": "r²SCAN+rVV10", "starting_structure": "a calculated one from the Alexandria database"}, "ground_state": {"method": "r²SCAN+rVV10", "program": "dft", "energy_above_hull_meV_per_atom": 124, "magnetic_order": "none"}, "notes_on_the_results": {"notes": ["The remaining notes are on the crystal's structure and ground state.", "Another structure of this formula, one from the Materials Project in space group P4/mmm, lies 33 meV per atom below the crystal."]}, "run_times": {"this_property": ["r²SCAN+rVV10 single point with band energies, 7 runs (4 atoms, 108 k-points): from 5 s (bands at 32 k-points) to 22 s (bands at 320 k-points) on 4 vCPUs (AMD EPYC), summing to 82 s.", "BoltzTraP2, band interpolation and Boltzmann transport (4 atoms, 4 bands, 601 irreducible k-points): 55 s on 4 vCPUs (AMD EPYC).", "Together these used 9.1 vCPU-minutes."]}}